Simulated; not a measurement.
{"formula": "Nd3IrO7", "space_group": "Pm", "property": "phonon spectrum", "method": {"name": "harmonic phonons by finite displacements in r²SCAN", "program": "Our DFT code for the forces and phonopy 4.13 for the interpolation, with our own scripts for the force constants and sums", "known_error": "In our tests of r²SCAN, 11 of 136 crystals with a measured structure had an imaginary mode, and in 7 crystals whose lowest mode was at 20i to 73i cm⁻¹, VASP's lay within 9 cm⁻¹ of it."}, "notes": ["The force constants are from frozen waves at 8 distinct wavevectors, on a superlattice that is at least 13 Å across.", "The zone's boundary is listed only where a wave doubles the cell.", "The dispersion's lines are in the reciprocal axes of the conventional cell, and run from Γ up to the wave that doubles the primitive cell. A point with * is interpolated, which is least sure for the lowest branches, and can make a real mode imaginary. Without the LO–TO splitting, its longitudinal modes may be too low at ζ = 0, and any interpolated point is less sure.", "A negative frequency is an imaginary one.", "Wavevectors q are in the reciprocal axes of the conventional cell.", "Our tests of these vibrations against measurement had no crystal with a partly filled 4f shell in the core.", "The values leave out spin–orbit coupling.", "The remaining notes are on the crystal's structure and ground state.", "The crystal's structure is within 0.1 Å of space group Amm2.", "Nd is calculated as trivalent, with its 4f electrons held in the core, so their moment and levels are left out. Its PAW file is pslibrary's, regenerated with an added f projector that was set by agreement with VASP.", "The ground state's values with spin–orbit coupling are our DFT code's without it, plus the changes that VASP finds in r²SCAN, since our DFT code can't add it with our PAW files that hold 4f electrons in the core.", "The magnetic orders were compared without spin–orbit coupling, which is strong on Ir, and can change which is lowest.", "r²SCAN can choose the wrong magnetic order, or give one to a crystal that really has none."], "caution": "Some of these results are doubtful; see the notes after them.", "structure": {"cell": {"a": 6.606, "b": 7.492, "c": 6.698, "beta": 110.81}, "sites": [["Nd", "1a", 0, 0, 0], ["Nd", "1a", 0.4352, 0, 0.5621], ["Nd", "1b", 0.0528, 0.5, 0.1584], ["Nd", "1b", 0.6064, 0.5, 0.6171], ["Nd", "2c", 0.5565, 0.2473, 0.1203], ["Ir", "2c", 0.0186, 0.2515, 0.5791], ["O", "1a", 0.1075, 0, 0.6736], ["O", "1a", 0.3678, 0, 0.1992], ["O", "1a", 0.6266, 0, 0.9233], ["O", "1b", 0.4219, 0.5, 0.2477], ["O", "1b", 0.6735, 0.5, 0.9757], ["O", "1b", 0.922, 0.5, 0.4829], ["O", "2c", 0.0653, 0.2918, 0.8829], ["O", "2c", 0.3128, 0.2959, 0.6135], ["O", "2c", 0.7093, 0.2095, 0.5226], ["O", "2c", 0.9519, 0.2114, 0.2642]], "relaxed_in": "r²SCAN", "starting_structure": "a calculated one from the Materials Project"}, "values": {"has_imaginary_modes": true, "most_imaginary_frequency_cm-1": -57, "most_imaginary_at": "q = (0, 0, 1/2)", "highest_frequency_cm-1": 694, "optical_frequencies_at_gamma_cm-1": [42, 74, 78, 85, 89, 92, 102, 113, 117, 123, 129, 134, 139, 143, 144, 148, 168, 177, 180, 184, 196, 205, 226, 257, 264, 265, 275, 289, 298, 302, 308, 324, 342, 347, 349, 357, 367, 372, 375, 380, 385, 387, 388, 403, 411, 427, 436, 439, 464, 465, 473, 500, 504, 517, 540, 542, 558, 580, 603, 608, 632, 677, 693], "frequencies_at_zone_boundary_cm-1": {"q = (0, 0, 1/2)": [-57, 31, 48, 63, 66, 69, 80, 87, 100, 113, 116, 123, 128, 129, 135, 137, 141, 149, 154, 155, 161, 178, 179, 197, 207, 218, 235, 263, 268, 285, 293, 310, 322, 325, 326, 330, 338, 346, 360, 368, 372, 377, 387, 387, 390, 402, 413, 418, 429, 433, 442, 455, 457, 479, 490, 512, 544, 551, 557, 560, 588, 607, 622, 651, 671, 676], "q = (1/2, 0, 0)": [-21, 29, 30, 55, 65, 74, 76, 97, 99, 110, 114, 123, 124, 132, 132, 137, 141, 144, 155, 162, 173, 176, 183, 201, 210, 218, 232, 259, 264, 284, 287, 303, 306, 317, 326, 332, 337, 345, 346, 364, 377, 377, 384, 387, 391, 400, 407, 418, 430, 433, 442, 453, 467, 474, 486, 510, 515, 550, 564, 573, 586, 608, 627, 640, 674, 694], "q = (1/2, 1/2, 0)": [-20, 16, 55, 56, 84, 89, 96, 98, 98, 101, 116, 123, 129, 131, 141, 146, 153, 160, 161, 166, 169, 170, 179, 186, 191, 195, 252, 258, 280, 289, 290, 301, 306, 313, 314, 319, 335, 340, 346, 361, 375, 384, 385, 389, 397, 403, 415, 416, 431, 438, 447, 448, 476, 476, 497, 504, 514, 532, 550, 553, 620, 622, 629, 651, 659, 670], "q = (0, 1/2, 1/2)": [9, 26, 60, 62, 82, 93, 95, 98, 104, 104, 115, 118, 124, 133, 139, 140, 148, 153, 160, 165, 169, 174, 177, 183, 194, 194, 260, 264, 279, 294, 294, 305, 312, 314, 319, 333, 340, 346, 368, 368, 372, 381, 382, 387, 392, 402, 410, 411, 435, 444, 447, 455, 457, 469, 499, 504, 525, 537, 560, 573, 611, 614, 630, 636, 659, 662], "q = (1/2, 0, 1/2)": [22, 57, 73, 81, 83, 85, 91, 91, 94, 95, 110, 111, 118, 124, 129, 135, 143, 148, 155, 161, 164, 175, 180, 195, 210, 231, 251, 258, 275, 278, 287, 293, 297, 304, 309, 318, 327, 338, 359, 361, 368, 371, 390, 391, 393, 397, 404, 407, 421, 429, 435, 458, 473, 481, 509, 514, 534, 549, 558, 581, 606, 616, 623, 642, 673, 686], "q = (1/2, 1/2, 1/2)": [50, 59, 74, 81, 88, 89, 92, 92, 100, 103, 113, 115, 116, 125, 125, 136, 141, 153, 156, 170, 174, 175, 179, 184, 202, 208, 248, 254, 276, 281, 292, 293, 305, 312, 317, 321, 322, 333, 347, 363, 369, 372, 376, 393, 395, 408, 418, 419, 419, 433, 453, 455, 467, 480, 484, 496, 513, 539, 584, 602, 610, 618, 632, 645, 658, 664], "q = (0, 1/2, 0)": [50, 50, 53, 67, 72, 76, 85, 91, 108, 109, 113, 114, 130, 132, 135, 141, 145, 156, 157, 162, 167, 177, 177, 186, 202, 217, 258, 267, 280, 295, 301, 305, 310, 313, 327, 330, 342, 347, 358, 369, 371, 380, 383, 386, 387, 393, 407, 408, 422, 427, 451, 470, 472, 477, 498, 513, 517, 521, 542, 558, 575, 588, 632, 644, 666, 668]}, "dispersion_cm-1": {"(ζ, 0, 0)": {"ζ = 0": [0, 0, 0, 42, 74, 78, 85, 89, 92, 102, 113, 117, 123, 129, 134, 139, 143, 144, 148, 168, 177, 180, 184, 196, 205, 226, 257, 264, 265, 275, 289, 298, 302, 308, 324, 342, 347, 349, 357, 367, 371, 375, 380, 385, 387, 388, 403, 411, 427, 436, 439, 464, 465, 473, 500, 504, 517, 540, 542, 558, 580, 603, 608, 632, 677, 693], "ζ = 1/4*": [21, 30, 39, 47, 59, 78, 83, 86, 97, 101, 110, 115, 128, 133, 133, 136, 142, 145, 157, 170, 172, 177, 180, 204, 211, 218, 246, 262, 263, 284, 287, 300, 302, 322, 323, 335, 340, 349, 351, 367, 368, 376, 381, 384, 387, 392, 411, 419, 424, 433, 437, 455, 464, 476, 495, 506, 513, 546, 562, 566, 575, 608, 627, 630, 676, 692], "ζ = 1/2": [-21, 29, 30, 55, 65, 74, 76, 97, 99, 110, 114, 123, 124, 132, 132, 137, 141, 144, 155, 162, 173, 176, 183, 201, 210, 218, 232, 259, 264, 284, 287, 303, 306, 317, 326, 332, 337, 345, 346, 364, 377, 377, 384, 387, 391, 400, 407, 418, 430, 433, 442, 453, 467, 474, 486, 510, 515, 550, 564, 573, 586, 608, 627, 640, 674, 694]}, "(0, ζ, 0)": {"ζ = 0": [0, 0, 0, 42, 74, 78, 85, 89, 92, 102, 113, 117, 123, 129, 134, 139, 143, 144, 148, 168, 177, 180, 184, 196, 205, 226, 257, 264, 265, 275, 289, 298, 302, 308, 324, 342, 347, 349, 357, 367, 371, 375, 380, 385, 387, 388, 403, 411, 427, 436, 439, 464, 465, 473, 500, 504, 517, 540, 542, 558, 580, 603, 608, 632, 677, 693], "ζ = 1/4*": [26, 35, 50, 59, 69, 75, 84, 91, 97, 103, 114, 123, 127, 129, 131, 141, 143, 151, 154, 160, 172, 183, 185, 193, 197, 223, 259, 266, 272, 289, 295, 302, 308, 317, 327, 331, 340, 349, 354, 360, 368, 379, 383, 384, 388, 399, 407, 411, 416, 434, 444, 456, 472, 490, 502, 506, 509, 532, 545, 557, 577, 597, 618, 638, 671, 683], "ζ = 1/2": [50, 50, 53, 67, 72, 76, 85, 91, 108, 109, 113, 114, 130, 132, 135, 141, 145, 156, 157, 162, 167, 177, 177, 186, 202, 217, 258, 267, 280, 295, 301, 305, 310, 313, 327, 330, 342, 347, 358, 369, 371, 380, 383, 386, 387, 393, 407, 408, 422, 427, 451, 470, 472, 477, 498, 513, 517, 521, 542, 558, 575, 588, 632, 644, 666, 668]}, "(0, 0, ζ)": {"ζ = 0": [0, 0, 0, 42, 74, 78, 85, 89, 92, 102, 113, 117, 123, 129, 134, 139, 143, 144, 148, 168, 177, 180, 184, 196, 205, 226, 257, 264, 265, 275, 289, 298, 302, 308, 324, 342, 347, 349, 357, 367, 371, 375, 380, 385, 387, 388, 403, 411, 427, 436, 439, 464, 465, 473, 500, 504, 517, 540, 542, 558, 580, 603, 608, 632, 677, 693], "ζ = 1/4*": [-31, 27, 36, 55, 62, 75, 83, 85, 98, 101, 111, 117, 122, 133, 133, 141, 146, 147, 156, 160, 170, 179, 180, 203, 208, 218, 243, 265, 266, 286, 290, 303, 314, 317, 322, 335, 341, 351, 353, 368, 376, 377, 380, 387, 387, 396, 402, 422, 431, 432, 438, 455, 460, 481, 494, 512, 529, 545, 546, 556, 585, 608, 627, 628, 677, 685], "ζ = 1/2": [-57, 31, 48, 63, 66, 69, 80, 87, 100, 113, 116, 123, 128, 129, 135, 137, 141, 149, 154, 155, 161, 178, 179, 197, 207, 218, 235, 263, 268, 285, 293, 310, 322, 325, 326, 330, 338, 346, 360, 368, 372, 377, 387, 387, 390, 402, 413, 418, 429, 433, 442, 455, 457, 479, 490, 512, 544, 551, 557, 560, 588, 607, 622, 651, 671, 676]}}, "density_of_states": {"bin_width_cm-1": 40, "percent_of_modes": [2, 5, 10, 11, 8, 3, 4, 8, 7, 10, 7, 5, 4, 4, 3, 4, 3, 1], "percent_imaginary": 0.4}, "mean_frequency_cm-1": null, "zero_point_energy_meV_per_atom": null, "vibrational_entropy_J_per_K_mol_atoms": null, "isochoric_heat_capacity_J_per_K_mol_atoms": null}, "ground_state": {"method": "r²SCAN", "program": "our DFT code", "energy_above_hull_meV_per_atom": 10, "magnetic_order_without_4f_moments": "antiferromagnetic"}, "notes_on_the_results": {"notes": ["With so small a gap the electrons are smeared by 0.15 eV, as a metal's are, which can put some of them across it.", "The band gap in r²SCAN is too small for Born charges, so the LO–TO splitting is left out near Γ, and the top of each band of modes may be too low. So may the highest frequency, and any gap between the bands may be too wide or not be real.", "There are imaginary modes at 3 of the 8 wavevectors that were calculated. The lowest calculated mode is 57i cm⁻¹ at q = (0, 0, 1/2). It has 50% of its kinetic energy on O and 43% on Nd. O moves furthest. So the crystal would distort at 0 K, unless zero-point motion prevents it. Heat can make such a structure stable, which harmonic phonons can't show.", "The sums over the modes don't count as values, since they need every mode to be real. With every imaginary mode, which is 0.4% of all, taken as a real one of the same size, the sums over the zone give a mean frequency of 309 cm⁻¹, a zero-point energy of 57.5 meV per atom, and at 298 K an entropy of 23.3 and a heat capacity of 20.1 J/(K·mol of atoms).", "The forces are those of its calculated antiferromagnetic order at 0 K.", "The remaining notes are on the crystal's structure and ground state.", "The crystal's relaxation began in space group Cmcm with 22 atoms in the primitive cell, and didn't keep that symmetry.", "The crystal lies 10 meV per atom above another structure of this formula, one from the Materials Project in space group P2_1/c.", "The pattern of the opposed spins is in doubt, since the order that was lowest in rougher runs seems to lack a change of structure by which the ground state gained.", "The ground state's band edges weren't searched for again with spin–orbit coupling, so its gap with that may be too wide.", "Without a U, the gap in r²SCAN of a compound with moments on an open d shell can be several times too narrow.", "By the formula's charges, its Ir has four 5d electrons, and in an octahedron spin–orbit coupling usually leaves such an ion with no moment (J = 0). So the real crystal may well have no moments on Ir, and no order of them. In our tests K₂OsBr₆ and Ba₂YIrO₆ kept their moments even with the coupling, though both are really non-magnetic (Warzanowski et al., doi:10.1103/PhysRevB.108.125120, 2023; and Hammerath et al., arXiv:1707.06027, 2017)."]}, "run_times": {"this_property": ["Our DFT code, r²SCAN single point, 323 runs (spin-polarised): from 74 s (44 atoms, 64 k-points) to 7.5 min (88 atoms, 32 k-points) on 16 vCPUs (AMD EPYC), summing to 23 h.", "phonopy, phonon spectrum and thermal properties from given force constants (22 atoms): 2 s on 4 vCPUs (AMD EPYC).", "phonopy, phonon density of states from given force constants (22 atoms): 2 s on 4 vCPUs (AMD EPYC).", "phonopy, phonon dispersion from given force constants (22 atoms): 1 s on 4 vCPUs (AMD EPYC).", "Together these used 373 vCPU-hours."]}}